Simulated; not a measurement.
{"formula": "Sr2YAg5S6", "space_group": "C2/m", "property": "effective masses", "method": {"name": "r²SCAN without spin–orbit coupling or phonons, as the bare bands' conductivity masses, averaged over each edge's carriers at 300 K", "program": "The DFT code and BoltzTraP2 26.3.1", "known_error": "In our tests against HSE06 with spin–orbit coupling, r²SCAN's mean masses were 8% off for the electrons of 12 semiconductors and 13% off for the holes of nine, which were mostly too light."}, "notes": ["A carrier's mass is the harmonic mean over directions.", "The distance to the next band is the least at one k-point, among the states within 0.1 eV of the edge.", "Coordinates of k are in the reciprocal axes of the conventional cell.", "The remaining notes are on the crystal's structure and ground state.", "r²SCAN puts Cu's and Ag's filled d levels too high, so such a compound's gap is typically 0.6 to 1.1 eV too narrow, and can close."], "caution": "Some of these results are doubtful; see the notes after them.", "values": {"electron_mass_mₑ": 0.48, "electron_masses_by_direction_mₑ": {"along b": 0.35, "at 5° from [10−1]": 0.4, "at 16° from [101]": 1.2}, "electron_density_of_states_mass_mₑ": 0.53, "effective_density_of_conduction_states_at_300_K_per_cm3": 9.8e+18, "conduction_bottom_at": "zone-boundary point k = (1, 0, −0.5)", "distance_to_the_next_conduction_band_eV": 0.5, "hole_mass_mₑ": 1.2, "hole_masses_by_direction_mₑ": {"along b": 0.79, "at 11° from [10−1]": 1.0, "along [101]": 2.7}, "hole_density_of_states_mass_mₑ": 1.8, "effective_density_of_valence_states_at_300_K_per_cm3": 5.9e+19, "valence_top_at": "Γ", "distance_to_the_next_valence_band_eV": 0.11}, "structure": {"cell": {"a": 13.724, "b": 4.048, "c": 11.226, "beta": 96.6}, "sites": [["Ag", "2a", 0, 0, 0], ["Ag", "4i", 0.0122, 0, 0.2509], ["Ag", "4i", 0.3479, 0, 0.0415], ["Sr", "4i", 0.2568, 0, 0.6953], ["Y", "2d", 0, 0.5, 0.5], ["S", "4i", 0.1289, 0, 0.4504], ["S", "4i", 0.1579, 0, 0.1135], ["S", "4i", 0.3998, 0, 0.271]], "relaxed_in": "r²SCAN", "starting_structure": "a calculated one, made by putting other elements into a structure from the Materials Project or the Crystallography Open Database and relaxing it with the learned potential PET-OMat"}, "ground_state": {"method": "r²SCAN", "program": "dft", "energy_above_hull_meV_per_atom": 0, "magnetic_order": "none"}, "notes_on_the_results": {"notes": ["HSE06 puts the valence top near k = (1, 0.09, −0.5), so the holes' masses may differ from these."]}, "run_times": {"this_property": ["r²SCAN single point with band energies, 6 runs (14 atoms, 36 k-points): from 10 s (bands at 56 k-points) to 18 s (bands at 320 k-points) on 16 vCPUs (AMD EPYC), summing to 92 s.", "BoltzTraP2, band interpolation and Boltzmann transport (14 atoms, 4 bands, 712 irreducible k-points): 21 s on 4 vCPUs (Intel Xeon).", "Together these used 26 vCPU-minutes."]}}